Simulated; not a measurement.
{"material": "amorphous SiO₂/largely crystalline HfO₂ with an oxide layer of 50% B and 50% Mg", "family": "dipole layers between amorphous silica and largely crystalline hafnia", "design": {"dopant": "Mg", "codopant": "B", "share": 50}, "added_cations_1e14_per_cm2": {"B": 3.63, "Mg": 3.63}, "method": "Learned potentials made this structure. NEP89 quenched the two films, and PET-MAD relaxed them, and then, with every mass set to 25 u, melted the middle of the stack at 5000 K, held it at 3200 K for 4.5 ps, cooled it to 1400 K in 9 ps and then to 100 K, and relaxed it. r²SCAN at 500 eV (PAW, Γ point, dipole correction) then relaxed it for up to 12 steps, towards 0.12 eV/Å. Atoms tagged 0 stayed where the potentials put them, and those tagged 2 moved as one body. The undoped stacks' and crystalline oxides' values were calculated beforehand in the DFT code, with the same PAW files. A threshold shift is the vacuum step of a blank, which is the same stack with a layer of HfO₂, less this stack's.", "check_against_measurements": "This method missed its check: for six elements, differences between mean shifts were 0.32 V off, where 0.25 was allowed and predicting no change gives 0.44. That supports a large change's direction, and not its size. The other quantities are unchecked.", "limits": "There is no silicon channel, gate metal or fixed charge, and the layer was put at the interface by hand. The potentials have no explicit long-range electrostatics. PET-MAD's energies favour large dipoles more than r²SCAN's do, so it probably exaggerates differences between layers. The slab's free faces can set its gap. The melt's height is fixed by an assumed volume for each oxide, which the added thickness mostly repeats.", "note": "This is one small glass. Its step scatters from glass to glass by 0.6 to 1.2 V, depending on the layer, so only the mean of many is a prediction. A state's shares are as the DFT code divides it among the atoms, and another division would give other shares.", "zero_of_the_shifts": "The blank only adds HfO₂ to HfO₂, which should shift nothing, yet its vacuum step lies 0.26 ± 0.05 V from that of the stack with no layer, for an unknown cause. So the zero of these shifts is unsure by about that much, and those from the blank were mostly more negative than the measured ones. This layer's mean shift is negative from the blank and positive from the stack with no layer, so the calculation doesn't show which way it moves a threshold.", "threshold_shift_of_all_cells_V": {"mean": -0.23, "standard_error": 0.079, "cells": 127, "mean_from_the_stack_with_no_layer": 0.039}, "r2SCAN": {"vacuum_step_hafnia_less_silica_eV": -0.608, "slab_gap_eV": 3.776, "highest_filled_state_shares": {"Si": 0.0, "O": 0.95, "Hf": 0.04, "B": 0.0, "Mg": 0.0}, "lowest_empty_state_shares": {"Si": 0.0, "O": 0.46, "Hf": 0.52, "B": 0.01, "Mg": 0.01}, "threshold_shift_V": -1.413, "largest_force_left_eV_per_angstrom": 0.068, "dopants": {"B": {"effective_coordination_number": 2.92, "oxygen_bond_angstrom": 1.372, "share_of_its_oxygens_on_Si": 0.09, "share_of_its_oxygens_on_Hf": 0.73}, "Mg": {"effective_coordination_number": 4.73, "oxygen_bond_angstrom": 2.06, "share_of_its_oxygens_on_Si": 0.22, "share_of_its_oxygens_on_Hf": 0.89}}, "Si_O_Si_bridges": 43, "oxygens_on_one_Si": 10, "O_O_bonds": 0}, "structure_from_the_learned_potentials": {"cell_angstrom": [10.5, 10.5, 28.0], "elements": "Si O O Si O O Si O O O O O O O O O O O Si Si O Si O O O O Si Si O O Si O O Si Si O Si O Si Si O O O O Si Si O O O O O O O Si Si O O O Si Si Si O O Si O O O Si O O O Si O Hf Hf O Hf O O O Hf O O Hf O O O O O O Hf Hf Hf O O O O Hf O Hf Hf O O Hf Hf O O Hf O Hf Hf O Hf O Hf O Hf O O O O O Hf O O Hf O O O Hf O O O O O O O O O O O Hf O Hf B B O O Mg B B O Mg Mg O O Mg O O O O O", "tags": "110110010111001001101111011001000100010100000111100100100011011010001010111222122112212221121211222211121221122221121111221122121121211221221112111111111111111111", "positions_angstrom": [[4.196, 0.072, 11.43], [3.098, 6.499, 9.902], [6.627, 9.704, 5.381], [9.802, 1.234, 10.743], [7.467, 7.631, 14.354], [6.718, 4.893, 7.575], [4.509, 2.993, 8.288], [5.871, 2.961, 9.173], [7.6, 8.615, 7.673], [10.272, 0.916, 12.235], [6.639, 3.613, 13.909], [6.834, 9.619, 10.064], [5.556, 5.339, 5.238], [1.045, 4.351, 5.899], [3.978, 9.968, 9.934], [8.348, 3.036, 8.238], [1.243, 9.675, 5.512], [7.691, 4.714, 10.101], [7.157, 5.975, 10.979], [0.204, 8.68, 6.289], [4.619, 9.661, 14.674], [7.1, 0.146, 11.292], [3.14, 1.155, 12.0], [1.02, 7.996, 10.286], [4.457, 6.346, 7.358], [8.177, 1.215, 10.72], [1.643, 6.543, 10.707], [7.862, 9.688, 6.458], [9.864, 2.401, 6.202], [0.786, 5.196, 10.182], [4.021, 10.445, 8.398], [7.293, 3.114, 5.79], [2.915, 6.08, 5.265], [0.976, 3.597, 9.817], [3.371, 5.82, 8.42], [4.822, 3.277, 6.709], [7.117, 3.914, 8.819], [9.058, 8.3, 9.788], [1.555, 5.878, 6.154], [5.438, 4.438, 13.142], [3.652, 4.265, 8.838], [3.831, 10.454, 5.278], [1.917, 5.953, 7.736], [3.85, 1.557, 8.487], [6.113, 4.17, 6.236], [2.844, 2.753, 12.148], [5.982, 5.371, 11.912], [8.249, 6.674, 11.967], [5.64, 0.808, 11.54], [1.891, 1.73, 6.13], [5.171, 9.845, 7.416], [2.283, 3.163, 10.683], [8.015, 0.734, 6.947], [0.844, 2.901, 6.635], [8.769, 7.3, 13.383], [9.223, 9.119, 5.78], [2.683, 10.059, 7.562], [0.941, 3.118, 8.248], [10.499, 8.954, 9.471], [7.528, 8.392, 9.287], [2.395, 0.167, 6.076], [5.944, 9.751, 16.553], [9.825, 8.579, 13.387], [8.362, 2.306, 6.768], [10.469, 0.047, 9.84], [4.749, 7.971, 5.359], [0.517, 7.113, 5.897], [4.431, 6.442, 5.744], [6.744, 7.07, 9.837], [0.293, 8.938, 7.896], [10.237, 2.755, 10.43], [5.069, 9.499, 5.817], [8.043, 0.866, 14.901], [5.849, 1.863, 18.468], [8.079, 2.922, 15.174], [3.738, 8.997, 20.942], [4.855, 7.248, 21.231], [6.22, 0.245, 22.704], [4.22, 3.529, 12.57], [3.736, 5.502, 20.943], [4.853, 0.247, 21.229], [2.928, 7.123, 15.203], [8.528, 8.445, 18.235], [7.519, 8.991, 22.332], [3.738, 1.999, 20.941], [0.139, 6.423, 18.001], [8.988, 5.494, 20.943], [6.264, 1.991, 20.745], [8.663, 0.241, 22.754], [9.828, 6.238, 13.98], [9.542, 0.051, 13.754], [2.27, 8.995, 22.336], [9.338, 4.872, 17.632], [3.414, 3.749, 22.755], [4.109, 9.296, 12.433], [5.235, 3.723, 19.106], [8.663, 3.74, 22.753], [4.853, 3.75, 21.229], [8.668, 7.243, 22.76], [7.515, 1.99, 22.33], [3.254, 5.335, 15.881], [7.606, 10.026, 12.705], [1.692, 3.069, 13.241], [2.267, 1.998, 22.331], [1.202, 7.313, 14.315], [0.971, 3.748, 22.705], [8.99, 8.991, 20.942], [10.424, 8.734, 17.921], [2.3, 9.233, 14.002], [10.107, 7.243, 21.234], [10.103, 3.742, 21.23], [1.018, 8.986, 20.752], [7.518, 5.492, 22.332], [10.32, 0.164, 18.533], [6.649, 9.059, 18.444], [3.419, 7.25, 22.762], [9.12, 1.768, 18.302], [7.769, 5.442, 18.516], [5.157, 5.128, 16.762], [4.973, 0.029, 19.091], [6.266, 8.989, 20.748], [6.226, 7.243, 22.705], [6.553, 6.134, 15.56], [4.537, 1.892, 16.983], [6.221, 3.746, 22.703], [2.267, 5.498, 22.335], [1.822, 7.904, 18.483], [1.014, 1.991, 20.747], [0.46, 8.615, 16.028], [1.0, 2.682, 15.209], [6.265, 5.493, 20.747], [6.47, 7.282, 17.108], [1.016, 5.492, 20.749], [2.456, 5.693, 17.704], [3.034, 3.277, 15.706], [3.414, 0.249, 22.754], [8.987, 1.99, 20.939], [2.183, 1.398, 16.566], [0.976, 7.242, 22.71], [0.972, 0.247, 22.705], [9.722, 3.539, 19.084], [5.846, 5.655, 18.587], [5.023, 7.497, 19.118], [10.104, 0.242, 21.23], [3.32, 2.157, 16.497], [1.558, 6.605, 18.097], [1.338, 5.124, 15.012], [8.13, 4.952, 15.904], [0.35, 4.682, 13.253], [4.641, 9.619, 16.124], [3.607, 9.354, 13.707], [4.942, 5.503, 14.294], [1.879, 10.087, 15.781], [6.7, 9.792, 14.55], [3.532, 9.452, 16.831], [9.724, 3.226, 14.132], [3.538, 8.941, 18.777], [1.574, 6.446, 12.355], [7.513, 0.5, 18.681], [9.932, 2.901, 16.655], [7.464, 2.587, 17.28], [0.473, 0.769, 14.901]]}, "structure_after_r2SCAN": {"cell_angstrom": [10.5, 10.5, 28.0], "elements": "Si O O Si O O Si O O O O O O O O O O O Si Si O Si O O O O Si Si O O Si O O Si Si O Si O Si Si O O O O Si Si O O O O O O O Si Si O O O Si Si Si O O Si O O O Si O O O Si O Hf Hf O Hf O O O Hf O O Hf O O O O O O Hf Hf Hf O O O O Hf O Hf Hf O O Hf Hf O O Hf O Hf Hf O Hf O Hf O Hf O O O O O Hf O O Hf O O O Hf O O O O O O O O O O O Hf O Hf B B O O Mg B B O Mg Mg O O Mg O O O O O", "tags": "110110010111001001101111011001000100010100000111100100100011011010001010111222122112212221121211222211121221122221121111221122121121211221221112111111111111111111", "positions_angstrom": [[4.196, -0.051, 11.411], [3.11, 6.51, 9.889], [6.627, 9.704, 5.381], [9.781, 1.204, 10.722], [7.48, 7.436, 14.258], [6.718, 4.893, 7.575], [4.509, 2.993, 8.288], [5.869, 2.968, 9.177], [7.6, 8.615, 7.673], [10.298, 0.782, 12.167], [6.635, 3.553, 13.788], [6.806, 9.626, 9.982], [5.556, 5.339, 5.238], [1.045, 4.351, 5.899], [3.987, 9.91, 9.898], [8.348, 3.036, 8.238], [1.243, 9.675, 5.512], [7.738, 4.706, 10.065], [7.151, 5.944, 10.923], [0.204, 8.68, 6.289], [4.647, 9.402, 14.528], [7.095, 0.075, 11.259], [3.124, 1.014, 11.969], [1.0, 7.966, 10.274], [4.457, 6.346, 7.358], [8.152, 1.196, 10.746], [1.658, 6.521, 10.69], [7.862, 9.688, 6.458], [9.864, 2.401, 6.202], [0.826, 5.149, 10.181], [4.021, 10.445, 8.398], [7.293, 3.114, 5.79], [2.915, 6.08, 5.265], [0.97, 3.553, 9.813], [3.371, 5.82, 8.42], [4.822, 3.277, 6.709], [7.117, 3.914, 8.819], [9.043, 8.293, 9.792], [1.555, 5.878, 6.154], [5.413, 4.328, 12.992], [3.652, 4.265, 8.838], [3.831, 10.454, 5.278], [1.917, 5.953, 7.736], [3.85, 1.557, 8.487], [6.113, 4.17, 6.236], [2.84, 2.612, 12.055], [5.953, 5.301, 11.792], [8.276, 6.585, 11.888], [5.63, 0.693, 11.583], [1.891, 1.73, 6.13], [5.171, 9.845, 7.416], [2.289, 3.028, 10.593], [8.015, 0.734, 6.947], [0.844, 2.901, 6.635], [8.8, 7.145, 13.316], [9.223, 9.119, 5.78], [2.683, 10.059, 7.562], [0.941, 3.118, 8.248], [10.485, 8.939, 9.466], [7.52, 8.378, 9.272], [2.395, 0.167, 6.076], [5.977, 9.417, 16.389], [9.85, 8.413, 13.334], [8.362, 2.306, 6.768], [10.427, 0.046, 9.768], [4.749, 7.971, 5.359], [0.517, 7.113, 5.897], [4.431, 6.442, 5.744], [6.729, 7.059, 9.81], [0.293, 8.938, 7.896], [10.219, 2.735, 10.444], [5.069, 9.499, 5.817], [8.042, 0.637, 14.791], [5.885, 1.467, 18.234], [8.069, 2.7, 15.038], [3.793, 8.578, 20.702], [4.91, 6.83, 20.991], [6.275, -0.173, 22.463], [4.228, 3.387, 12.42], [3.791, 5.083, 20.702], [4.908, -0.171, 20.988], [2.917, 6.871, 15.194], [8.61, 8.088, 18.047], [7.574, 8.572, 22.092], [3.793, 1.581, 20.7], [0.191, 6.088, 17.911], [9.043, 5.076, 20.703], [6.319, 1.573, 20.505], [8.718, -0.177, 22.514], [9.832, 6.049, 13.892], [9.55, -0.122, 13.656], [2.325, 8.577, 22.096], [9.401, 4.553, 17.478], [3.469, 3.33, 22.515], [4.069, 9.111, 12.309], [5.27, 3.314, 18.868], [8.718, 3.321, 22.512], [4.908, 3.331, 20.988], [8.722, 6.824, 22.52], [7.57, 1.572, 22.089], [3.274, 5.045, 15.731], [7.634, 9.838, 12.592], [1.673, 2.919, 13.12], [2.322, 1.579, 22.091], [1.224, 7.105, 14.275], [1.026, 3.329, 22.464], [9.044, 8.572, 20.702], [10.509, 8.39, 17.849], [2.315, 8.984, 13.926], [10.162, 6.824, 20.994], [10.158, 3.324, 20.989], [1.073, 8.568, 20.511], [7.573, 5.073, 22.092], [10.355, -0.18, 18.45], [6.719, 8.668, 18.25], [3.474, 6.831, 22.522], [9.154, 1.417, 18.127], [7.812, 5.088, 18.33], [5.204, 4.788, 16.54], [5.032, -0.375, 18.864], [6.321, 8.57, 20.507], [6.281, 6.824, 22.465], [6.589, 5.83, 15.37], [4.611, 1.548, 16.707], [6.276, 3.327, 22.463], [2.322, 5.079, 22.094], [1.936, 7.513, 18.289], [1.069, 1.573, 20.507], [0.497, 8.377, 15.952], [1.026, 2.447, 15.085], [6.32, 5.074, 20.506], [6.543, 6.942, 16.919], [1.07, 5.073, 20.509], [2.478, 5.263, 17.568], [3.12, 2.985, 15.46], [3.468, -0.17, 22.513], [9.042, 1.572, 20.699], [2.215, 1.189, 16.449], [1.031, 6.824, 22.47], [1.027, -0.171, 22.464], [9.761, 3.186, 18.891], [5.89, 5.242, 18.385], [5.064, 7.082, 18.886], [10.158, -0.177, 20.989], [3.386, 1.88, 16.28], [1.626, 6.22, 17.964], [1.32, 4.854, 14.926], [8.188, 4.683, 15.761], [0.294, 4.468, 13.188], [4.666, 9.34, 15.971], [3.611, 9.118, 13.6], [4.88, 5.376, 14.127], [1.892, 9.863, 15.703], [6.733, 9.502, 14.434], [3.552, 9.203, 16.675], [9.708, 2.968, 13.991], [3.617, 8.541, 18.56], [1.626, 6.385, 12.318], [7.566, 0.124, 18.438], [9.94, 2.62, 16.485], [7.495, 2.271, 17.116], [0.514, 0.532, 14.787]]}, "run_times": ["melt and quench of 2 cells with the learned potential PET-MAD, 64 runs (162 atoms): 2,674 to 4,575 s each on 4 vCPUs (AMD EPYC, Intel Xeon).", "r²SCAN relaxation, 128 runs (162 atoms): 99 to 1,332 s each on 16 vCPUs (AMD EPYC, Intel Xeon).", "HSE06 single point, 4 runs (162 atoms): 365 to 832 s each on 16 vCPUs (AMD EPYC, Intel Xeon)."]}